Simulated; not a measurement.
{"formula": "YNi2Si", "space_group": "Pnma", "property": "surface energy and work function", "of": {"face": "(0 1 0)", "termination": "Ni, with YSi at 1.21 Å beneath it as cut"}, "method": {"name": "r²SCAN on a slab", "program": "dft", "known_error": "In our r²SCAN tests, work functions were 0.2 eV too low on average and up to 0.7 (37 faces of 16 crystals), and five elements' mean surface energies within 21% of measurement; compounds' are untested."}, "notes": ["The slab has no spin, so any moment that Ni would take up at the face is left out.", "The surface stress is rough: in our test on one face of a metal, it went from 0.8 to 1.9 N/m with the mesh and the thickness.", "The cut breaks 21.0 Y–Ni (2.78 to 2.89 Å), 15.7 Ni–Ni (2.67 to 3.03 Å), 10.5 Ni–Si (2.36 Å) and 5.2 Y–Y (3.58 Å) bonds per nm², for the two new faces together.", "The slab is bare and stoichiometric. A learned potential (PET-OMat) chose its cut and starting positions, from which r²SCAN relaxed it. A reconstruction may have been missed, and no other thickness was tried."], "caution": "The crystal's structure or ground state is in some doubt; see the notes after the results.", "structure": {"cell": {"a": 7.042, "b": 6.312, "c": 5.413}, "sites": [["Y", "4c", 0.0319, 0.25, 0.1514], ["Ni", "8d", 0.1687, 0.058, 0.5894], ["Si", "4c", 0.3747, 0.25, 0.8484]], "relaxed_in": "r²SCAN", "starting_structure": "a calculated one from the Materials Cloud three-dimensional crystals database, as copied in the data set Massive Atomic Diversity", "slab": {"atoms": 32, "thickness_A": 12.6, "surface_cell": {"a": 5.41, "b": 7.04, "gamma": 90.0}}}, "values": {"surface_energy_J_per_m2": 1.69, "work_function_eV": 3.92, "tensile_surface_stress_averaged_over_directions_N_per_m": 0.9, "outer_atoms_move_out_from_slab_middle_A": {"Ni": -0.21}}, "ground_state": {"method": "r²SCAN", "program": "dft", "energy_above_hull_meV_per_atom": 1, "magnetic_order": "none"}, "notes_on_the_results": {"notes": ["The remaining notes are on the crystal's structure and ground state.", "Learned potentials relaxed some other structures of this formula and put them higher, and DFT didn't calculate them, so one may still be lower."]}, "run_times": {"this_property": ["The learned potential PET-OMat, first guess at the structure, which DFT may not use (16 atoms): 8 s on 4 vCPUs (AMD EPYC).", "The learned potential PET-OMat, screening and relaxations of candidate slabs, 3 runs (at most 112 atoms): from 46 s (1 face) to 2.8 min (13 faces) on 16 vCPUs (Intel Xeon), summing to 4.4 min.", "r²SCAN relaxation in a fixed cell, 3 runs (cell with vacuum): from 36 s to 81 s (both of those: 32 atoms, 42 k-points, 5 steps) on 16 vCPUs, summing to 2.9 min.", "r²SCAN single point, 6 runs: from 21 s (32 atoms, 90 k-points, cell with vacuum) to 62 s (48 atoms, 63 k-points, cell with vacuum) on 16 vCPUs, summing to 3.4 min.", "Together these used 2.9 vCPU-hours.", "These runs were for 3 cuts of its faces together."]}}